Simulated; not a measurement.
{"formula": "CsNpF8", "space_group": "P4/nmm", "property": "Mössbauer parameters", "of": {"nucleus": "237Np"}, "method": {"name": "r²SCAN", "program": "dft", "known_error": "In our tests its isomer shifts missed 6 measured ones by 6 mm/s on average, of a range of 92."}, "notes": ["The parameters are for atoms at rest. They are calculated with harder PAW data than usual. Velocities are for the γ ray of 59.54 keV. The coupling is eQVzz, for the ground level's tabulated quadrupole moment Q of +3886 mb (Stone, IAEA, INDC(NDS)-0833, 2021).", "The isomer shift is against NpAl₂, from the density at the nucleus by a straight line that is fitted to the measured shifts of 6 sites. So few sites, of which only one is in a metal, make the known error itself unsure. The one of Np(VI) was missed by 16 mm/s when it was left out of the fit. We haven't compared this nucleus's calculated couplings with measured ones.", "Spin–orbit coupling is left out, which can move the gradients at and beside Np. In our tests it moved some heavy elements' by next to nothing, and Bi's in Bi₂Se₃ by over half.", "The remaining notes are on the crystal's structure and ground state.", "Where empty 5f levels set the gap, that in r²SCAN can be far narrower than a hybrid functional's, and we haven't tested it against measurement.", "With spin–orbit coupling a gap in r²SCAN is usually too narrow, so it needn't be nearer the real one than the gap without."], "structure": {"origin_choice": 2, "cell": {"a": 7.893, "c": 5.493}, "sites": [["Cs", "2a", 0.75, 0.25, 0], ["Np", "2c", 0.25, 0.25, 0.3991], ["F", "8i", 0.25, 0.0317, 0.6044], ["F", "8j", 0.0964, 0.0964, 0.1866]], "relaxed_in": "r²SCAN", "starting_structure": "a guess, made by putting other elements into another crystal's structure, and relaxing or resizing it with learned potentials"}, "values": {"sites": {"Np": {"isomer_shift_mm_per_s": -79, "quadrupole_coupling_mm_per_s": 133.06, "Vzz_1e21_V_per_m2": 68.0, "asymmetry": 0, "Vzz_axis": "along c"}}}, "ground_state": {"method": "r²SCAN", "program": "dft", "energy_above_hull_meV_per_atom": 0, "magnetic_order": "none"}, "run_times": {"this_property": ["r²SCAN single point with electric field gradients (20 atoms, 175 k-points, 800 eV cutoff): 2.2 min on 4 vCPUs (Intel Xeon)."]}}